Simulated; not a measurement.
{"formula": "Ca3AuIn3Ge2", "space_group": "P-62m", "property": "electron–phonon coupling and superconductivity", "method": {"name": "Harmonic phonons and their coupling to the electrons by linear response in r²SCAN, without spin–orbit coupling, and then the isotropic Eliashberg equations, with an assumed μ* of 0.13, the conventional value (arXiv:cond-mat/9604124), which we take at the phonons' root mean square energy", "program": "dft", "known_error": "In our tests on 39 superconductors it gave 0.3 to 5.5 times the measured transition temperature, and typically 1.3 times, on 20 its λ was typically 1.5 times the value inferred from experiment, and a few metals that hardly superconduct, or don't, got transitions of up to 12 K."}, "notes": ["The mesh of phonons stands for a supercell 13 Å wide. The electrons' smearing of 0.4 eV, with which the phonons were calculated, can hide a weak charge-density wave. For the sums over the Fermi surface, the phonons and their coupling were interpolated onto a much denser mesh.", "With an eighth of the points on the mesh for the Fermi surface, λ comes out within 1%. The full mesh's density of states is within 3% of the converged one. The phonons' own mesh wasn't refined. At q = (0, 0, 0.5) and q = (0.5, 0, 0.5) in the reciprocal axes of the cell that is given, where a distortion would double the primitive cell, the phonons are merely interpolated, so an instability there could be missed.", "Spin–orbit coupling is left out, which may matter with Au.", "A transition temperature of zero means that none was found down to 0.1 K."], "values": {"electron_phonon_coupling_lambda": 0.17, "lambda_by_the_element_that_moves": {"Ca": 0.04, "Au": 0.02, "In": 0.07, "Ge": 0.04}, "three_lowest_branches_share_of_lambda_percent": 18, "most_strongly_coupled_share_of_the_zone_that_gives_half_of_lambda_percent": 37, "superconducting_temperature_K": 0.0, "superconducting_temperature_at_other_mu_star_K": {"0.10": 0, "0.16": 0}, "superconducting_temperature_anisotropic_K": 0.0, "sommerfeld_coefficient_with_phonon_enhancement_mJ_per_K2_per_mol_of_formula_units": 4.4, "states_of_both_spins_at_fermi_level_per_eV_per_atom": 0.18, "plasma_energy_eV": 2.9, "root_mean_square_fermi_speed_1e6_m_per_s": 0.65, "coupling_weighted_logarithmic_mean_phonon_energy_meV": 13, "coupling_weighted_root_mean_square_phonon_energy_meV": 16, "lambda_times_mean_square_phonon_energy_meV2": 41, "phonon_energy_below_which_half_of_lambda_lies_meV": 13, "highest_phonon_energy_meV": 26}, "structure": {"cell": {"a": 7.385, "c": 4.482}, "sites": [["Ca", "3f", 0.4175, 0, 0], ["Au", "1a", 0, 0, 0], ["In", "3g", 0.751, 0, 0.5], ["Ge", "2d", "1/3", "2/3", 0.5]], "relaxed_in": "r²SCAN", "starting_structure": "a calculated one from the Alexandria database"}, "ground_state": {"method": "r²SCAN", "program": "dft", "energy_above_hull_meV_per_atom": 0, "magnetic_order": "none"}, "run_times": {"this_property": ["r²SCAN single point, 2 runs (9 atoms): 6 s (45 k-points) and 27 s (539 k-points) on 4 vCPUs (Intel Xeon).", "r²SCAN relaxation (9 atoms, 225 k-points, 4 steps): 25 s on 4 vCPUs (Intel Xeon).", "r²SCAN DFPT electron–phonon coupling with its ground state, Boltzmann resistivity and Eliashberg equations (9 atoms, 96 k-points, 12-point q-mesh, 2,592-point fine k- and q-mesh): 5.7 min on 60 vCPUs (Intel Xeon).", "Together these used 5.7 vCPU-hours."]}}